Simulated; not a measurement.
{"formula": "SrPtRhO6", "space_group": "P312", "property": "electric field gradients and quadrupole couplings", "method": {"name": "r²SCAN", "program": "dft", "known_error": "In our tests on 74 crystals, none a known magnet or with a U, 83 quadrupole couplings lay typically 10% from the measured ones, but small ones can be far off, and in four salts with nearly degenerate d orbitals Fe's Mössbauer splittings were mostly 1.6 to 3 times too large."}, "notes": ["The gradients are for atoms at rest. Vzz is the tensor's principal value of largest size. A coupling is the size of eQVzz/h, for the isotope's tabulated quadrupole moment Q (Stone, IAEA, INDC(NDS)-0833, 2021).", "Spin–orbit coupling is left out, which can move the gradients at and beside Pt. In our tests it moved some heavy elements' by next to nothing, and Bi's in Bi₂Se₃ by over half.", "The gradients are those of the magnetic state, whose order, uneven filling of the orbitals or slight distortion can give a site a gradient or an asymmetry that the structure's symmetry forbids. Where it makes a site's atoms differ, the largest is given. An NQR line leaves out the hyperfine field of that order, which would split it.", "The remaining notes are on the crystal's structure and ground state.", "The ground state's two gaps alone don't show whether spin–orbit coupling has inverted the bands.", "The magnetic orders were compared without spin–orbit coupling, which is strong on Rh, and can change which is lowest.", "r²SCAN can choose the wrong magnetic order, or give one to a crystal that really has none."], "caution": "Some of these results are doubtful; see the notes after them.", "values": {"sites": {"Sr": {"Vzz_1e21_V_per_m2": -4.4, "asymmetry": 0.0, "isotope": "87Sr", "quadrupole_coupling_size_MHz": 32.4, "highest_NQR_line_MHz": 5.4}, "Pt": {"Vzz_1e21_V_per_m2": null}, "Rh": {"Vzz_1e21_V_per_m2": 3.51, "asymmetry": 0.0}, "O": {"Vzz_1e21_V_per_m2": -7.29, "asymmetry": 0.97, "Vzz_axis": "at 87° to its shortest bond (to Rh)", "isotope": "17O", "quadrupole_coupling_size_MHz": 4.51, "highest_NQR_line_MHz": 1.2}}}, "structure": {"cell": {"a": 5.207, "c": 5.342}, "sites": [["Sr", "1a", 0, 0, 0], ["Pt", "1d", "1/3", "2/3", 0.5], ["Rh", "1f", "2/3", "1/3", 0.5], ["O", "6l", 0.3732, 0.004, 0.3004]], "relaxed_in": "r²SCAN", "starting_structure": "a calculated one from the Alexandria database"}, "ground_state": {"method": "r²SCAN", "program": "dft", "energy_above_hull_meV_per_atom": 47, "magnetic_order": "antiferromagnetic"}, "notes_on_the_results": {"notes": ["In 10²¹ V/m², Vzz comes out as +2.28 (asymmetry 0.00) at Pt. That isn't given as a value, since it's what is left of large parts that cancel, on which our codes have disagreed.", "By Löwdin's projections, O's p orbital along the axis of Vzz holds 1.71 electrons, and the two across it 1.56 each on average. These counts move charge from anions to cations, so they compare only between sites with like neighbours, and to about 0.03 electron. In our tests an imbalance of under 0.2 electron followed the gradient poorly.", "Where the asymmetry is near 1, Vzz's sign and axis say little.", "The remaining notes are on the crystal's structure and ground state.", "Without a U, the gap in r²SCAN of a compound with moments on an open d shell can be several times too narrow."]}, "run_times": {"this_property": ["r²SCAN single point with electric field gradients (18 atoms, 500 k-points, spin-polarised): 25 s on 16 vCPUs (AMD EPYC).", "r²SCAN single point (18 atoms, 500 k-points, spin-polarised): 31 s on 16 vCPUs (AMD EPYC).", "Together these used 15 vCPU-minutes."]}}